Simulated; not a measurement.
{"material": "amorphous Si₈₇Zn₁₃ oxide", "family": "silicate glasses and oxynitrides", "design": {"base": "Si", "second": "Zn", "second_percent": 13, "third": null, "third_percent": 0, "fourth": null, "fourth_percent": 0, "nitrogen": 0}, "nominal_atomic_percent": {"O": 65.16, "Si": 30.31, "Zn": 4.53}, "method": "One cell of this glass, which learned potentials quenched from the melt and DFT then relaxed. One cell's values scatter about the glass's. Springs kept the hot anions from pairing. So fast a quench leaves more disorder than a real glass has, and the composition may really crystallise or unmix. VASP then calculated the cells in r²SCAN+rVV10 at one k-point, without spin. A cell counts as relaxed if no force is over 0.15 eV/Å. A learned potential proposes how the ions follow a strain or a field, and directions in which it slides are pinned. That can leave one cell's modulus a fifth too high. The moduli are Voigt's averages, an upper bound. Neighbours are counted within 1.32 times the cation's usual distance to its three nearest anions, and their means are over the cations. The mean bond length averages each kind of bond's median. The formation energy is from the elements' crystals and molecules, whose runs had their own cutoff and k-meshes, with no correction. The electrons' responses are plain r²SCAN's. The spectrum is of independent electrons on a finer mesh, with the empty bands raised by HSE06's shift. Tauc's line is fitted where α is 30,000 to 200,000 per cm, and no gap is given where it ends well below the cells' lowest transitions. The index is at 633 nm, from ε∞ in a finite field, with that spectrum's dispersion.", "check_against_measurements": {"summary": "Against measurements on dense films and bulk glasses of oxides and oxynitrides, this method's mean error, and its root-mean-square error in a change, were: density 1% low and 5% (45 cases); Young's modulus 18% low and 21% (29 cases); index 1% high and 3% (34 cases); dielectric constant κ 3% low and 37% (76 cases); Tauc gap 13% low and 23% (31 cases, and 1 with no value). Over amorphous materials of all sorts, they were 1% high and 2% for 50 bond lengths, and 1% high and 13% for 53 coordination numbers. No formation energy or thermal conductivity was compared.", "properties": {"density": {"bar": "met", "least_change_taken_as_resolved": "12%"}, "Young's modulus": {"bar": "missed, with an error in a change of 21% (23% among films), against a bar of 11% and 64% for predicting no change", "least_change_taken_as_resolved": "26%"}, "refractive index": {"bar": "missed, with an error in a change of 4.1% among films, against a bar of 3.5% and 19% for predicting no change", "least_change_taken_as_resolved": "7%"}, "dielectric constant κ": {"bar": "missed, with an error in a change of 37% (45% among films), against a bar of 15% and 90% for predicting no change", "least_change_taken_as_resolved": "45%"}, "Tauc gap": {"bar": "missed, with an error in a change of 23%, against a bar of 9% and 39% for predicting no change", "least_change_taken_as_resolved": "26%"}, "mean bond length": {"bar": "missed, with an error in a change of 2.7% among films, against a bar of 2% and 22% for predicting no change", "least_change_taken_as_resolved": "4%"}, "mean coordination number": {"bar": "missed, with an error in a change of 13% (15% among films), against a bar of 10% and 69% for predicting no change", "least_change_taken_as_resolved": "17%"}}}, "atoms_in_the_cell": {"O": 65, "Si": 30, "Zn": 5}, "density_g_per_cm3": 2.378, "youngs_modulus_gpa": 58.236, "mean_coordination": 3.914, "mean_bond_length_angstrom": 1.662, "formation_energy_ev_per_atom": -2.804, "static_dielectric_constant": 4.318, "refractive_index": 1.479, "tauc_gap_ev": 5.558, "bulk_modulus_gpa": 36.634, "shear_modulus_gpa": 23.576, "electronic_dielectric_constant": 2.161, "hse06_gap_between_levels_at_gamma_ev": 5.318, "failures": [], "structure_from_the_learned_potential": {"cubic_cell_side_angstrom": 11.607, "positions_angstrom": {"O": [[6.615, 7.428, 2.39], [2.608, 5.436, 0.351], [0.725, 7.133, 1.252], [9.586, 3.662, 10.6], [7.143, 4.566, 11.061], [8.865, 5.018, 5.258], [9.991, 6.525, 3.211], [1.881, 1.233, 7.664], [6.543, 7.039, 9.064], [2.926, 6.067, 5.38], [10.731, 9.268, 7.341], [10.952, 1.453, 10.689], [5.022, 2.107, 3.87], [5.621, 9.134, 11.164], [6.229, 2.547, 9.703], [4.65, 6.458, 7.29], [7.472, 2.99, 4.238], [3.112, 9.705, 10.609], [9.167, 5.528, 0.897], [10.232, 7.25, 5.697], [4.816, 9.379, 8.606], [3.342, 7.88, 1.057], [1.089, 0.833, 0.844], [2.403, 10.185, 8.17], [9.209, 2.541, 6.06], [10.411, 2.502, 8.36], [10.054, 3.428, 3.663], [0.81, 10.924, 10.282], [6.162, 10.542, 1.644], [10.685, 10.763, 4.985], [8.681, 9.492, 6.216], [10.521, 10.911, 0.548], [9.826, 0.249, 7.206], [2.519, 6.239, 2.882], [2.583, 3.169, 9.316], [0.936, 11.145, 3.037], [0.154, 4.054, 1.704], [4.108, 7.289, 9.867], [6.394, 0.145, 10.9], [3.111, 0.581, 9.789], [9.863, 8.503, 1.473], [8.642, 10.561, 2.458], [7.47, 4.735, 8.475], [3.543, 8.596, 6.343], [5.033, 4.898, 9.427], [8.94, 6.185, 10.036], [2.904, 1.425, 2.649], [7.872, 7.256, 4.61], [0.831, 4.604, 4.236], [1.53, 11.161, 5.582], [4.53, 11.072, 6.697], [8.511, 1.334, 9.823], [5.217, 7.327, 4.763], [6.265, 1.413, 6.031], [3.284, 3.929, 3.771], [7.011, 0.461, 3.717], [6.586, 9.497, 3.983], [4.392, 1.853, 7.83], [0.078, 1.787, 6.043], [0.537, 2.055, 3.276], [8.125, 9.869, 11.603], [0.72, 8.852, 4.176], [2.7, 1.879, 5.262], [8.726, 7.21, 7.713], [6.49, 0.334, 8.332]], "Si": [[6.931, 1.081, 9.685], [5.045, 6.436, 8.849], [2.302, 10.778, 9.696], [8.918, 3.476, 4.787], [4.053, 7.106, 5.91], [6.538, 7.879, 4.003], [6.456, 4.128, 9.643], [10.004, 10.47, 6.416], [6.586, 10.367, 0.085], [7.956, 6.303, 8.764], [3.787, 9.804, 7.395], [8.736, 4.948, 11.083], [9.341, 9.974, 1.104], [4.386, 8.878, 10.095], [0.597, 10.407, 4.448], [6.451, 1.761, 4.472], [7.113, 10.668, 2.984], [9.855, 2.25, 9.854], [1.36, 0.965, 2.427], [0.001, 3.58, 3.206], [3.005, 1.787, 8.684], [10.326, 1.776, 6.915], [2.351, 5.213, 4.091], [2.305, 6.664, 1.323], [5.397, 0.752, 7.203], [9.296, 6.449, 4.66], [0.036, 0.2, 11.406], [9.578, 8.217, 6.805], [3.441, 2.333, 3.89], [1.556, 1.101, 6.098]], "Zn": [[5.068, 7.842, 1.442], [8.564, 7.094, 1.874], [11.054, 5.704, 1.341], [2.663, 4.279, 10.668], [11.444, 8.093, 2.731]]}}, "structure_relaxed_by_dft": {"cubic_cell_side_angstrom": 11.556, "positions_angstrom": {"O": [[6.607, 7.425, 2.375], [2.69, 5.415, 0.397], [0.722, 7.116, 1.176], [9.504, 3.646, 10.579], [7.059, 4.55, 11.064], [8.883, 4.992, 5.244], [10.023, 6.503, 3.208], [1.874, 1.241, 7.62], [6.49, 6.999, 9.051], [2.917, 6.009, 5.354], [10.699, 9.229, 7.363], [10.907, 1.47, 10.628], [4.998, 2.146, 3.837], [5.583, 9.049, 11.12], [6.16, 2.515, 9.715], [4.628, 6.4, 7.255], [7.428, 3.023, 4.178], [3.083, 9.671, 10.561], [9.101, 5.468, 0.963], [10.228, 7.218, 5.713], [4.796, 9.345, 8.562], [3.329, 7.897, 1.073], [1.102, 0.816, 0.809], [2.382, 10.133, 8.107], [9.135, 2.496, 5.999], [10.332, 2.541, 8.313], [10.006, 3.387, 3.606], [0.783, 10.881, 10.189], [6.124, 10.434, 1.652], [10.647, 10.69, 4.986], [8.645, 9.435, 6.228], [10.465, 10.875, 0.529], [9.795, 0.254, 7.201], [2.429, 6.277, 2.891], [2.567, 3.171, 9.29], [0.9, 11.063, 2.995], [0.197, 4.035, 1.674], [4.037, 7.251, 9.808], [6.346, 0.114, 10.862], [3.116, 0.579, 9.725], [9.845, 8.45, 1.461], [8.607, 10.495, 2.446], [7.419, 4.691, 8.481], [3.541, 8.55, 6.293], [4.968, 4.861, 9.414], [8.866, 6.167, 10.06], [2.907, 1.363, 2.634], [7.887, 7.222, 4.577], [0.8, 4.568, 4.234], [1.545, 11.143, 5.528], [4.503, 11.04, 6.638], [8.46, 1.319, 9.781], [5.226, 7.256, 4.751], [6.255, 1.421, 5.983], [3.224, 3.927, 3.64], [6.976, 0.485, 3.658], [6.577, 9.459, 4.011], [4.38, 1.88, 7.772], [0.066, 1.807, 6.006], [0.551, 2.026, 3.248], [8.086, 9.79, 11.548], [0.759, 8.79, 4.174], [2.684, 1.934, 5.228], [8.698, 7.15, 7.714], [6.454, 0.33, 8.288]], "Si": [[6.88, 1.06, 9.655], [4.995, 6.393, 8.817], [2.285, 10.737, 9.628], [8.882, 3.46, 4.74], [4.041, 7.054, 5.877], [6.534, 7.837, 3.997], [6.391, 4.091, 9.644], [9.969, 10.417, 6.426], [6.549, 10.286, 0.087], [7.908, 6.263, 8.766], [3.774, 9.766, 7.338], [8.656, 4.917, 11.093], [9.308, 9.914, 1.089], [4.343, 8.832, 10.042], [0.605, 10.349, 4.43], [6.423, 1.783, 4.426], [7.083, 10.613, 2.984], [9.792, 2.253, 9.81], [1.359, 0.927, 2.394], [0.007, 3.549, 3.171], [3.0, 1.8, 8.637], [10.265, 1.784, 6.882], [2.308, 5.198, 4.057], [2.304, 6.667, 1.312], [5.377, 0.766, 7.15], [9.316, 6.424, 4.652], [0.03, 0.204, 11.327], [9.553, 8.168, 6.825], [3.416, 2.339, 3.836], [1.549, 1.13, 6.053]], "Zn": [[5.072, 7.889, 1.425], [8.535, 7.065, 1.895], [11.01, 5.68, 1.331], [2.725, 4.295, 10.625], [11.444, 8.062, 2.703]]}}, "run_times": ["melt and quench on the learned potential PET-MAD-S 1.6 (with VASP's single points, to correct its pressure), 6 runs (98 to 101 atoms): 5,287 to 8,634 s each on 4 vCPUs (AMD EPYC).", "r²SCAN+rVV10 relaxation in VASP, 6 runs (98 to 101 atoms): 693 to 1,423 s each on 16 vCPUs (AMD EPYC, Intel Xeon).", "r²SCAN response to a field in VASP, 4 runs (98 to 101 atoms): 728 to 2,070 s each on 16 vCPUs (AMD EPYC, Intel Xeon).", "r²SCAN+rVV10 force constants in VASP, 4 runs (98 to 101 atoms): 816 to 1,805 s each on 16 vCPUs (AMD EPYC, Intel Xeon).", "r²SCAN+rVV10 elastic constants in VASP, 6 runs (98 to 101 atoms): 1,577 to 5,085 s each on 16 vCPUs (AMD EPYC, Intel Xeon).", "HSE06 levels in VASP, 4 runs (98 to 101 atoms): 142 to 224 s each on 16 vCPUs (AMD EPYC, Intel Xeon).", "r²SCAN optical spectrum in VASP, 4 runs (98 to 101 atoms): 376 to 846 s each on 16 vCPUs (AMD EPYC, Intel Xeon).", "r²SCAN response to a field in VASP (again, by damped steps, as the Born charges had missed their sum rule), 2 runs (100 to 101 atoms): 2,681 to 3,286 s each on 16 vCPUs (AMD EPYC)."]}